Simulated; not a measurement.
{"formula": "MgMnAu4Al2", "space_group": "R-3m", "property": "plasma frequency and Fermi velocity", "method": {"name": "r²SCAN", "program": "The DFT code and BoltzTraP2 26.3.1", "known_error": "In our tests on 28 metals, its plasma frequencies missed the measured ones by 13% in the median and were mostly too high, most of all in the magnets Fe and FeSn, at 1.7 and 2.6 times the measured."}, "notes": ["BoltzTraP2 interpolated the bands from 1456 irreducible k-points. The sums over the Fermi surface are at 300 K, without spin–orbit coupling. The plasma frequency is Drude's, unscreened. All electrons are taken to have one mean free path λ, which isn't calculated. Correlations that make electrons heavier are left out.", "These are the figures of the magnetic order that is given, and can change much with that order.", "The remaining notes are on the crystal's structure and ground state.", "r²SCAN can give a metal moments that are too large, or that the real one lacks, and can choose the wrong order."], "structure": {"cell": {"a": 4.524, "c": 22.165}, "sites": [["Mg", "3a", 0, 0, 0], ["Mn", "3b", 0, 0, 0.5], ["Au", "6c", 0, 0, 0.1253], ["Au", "6c", 0, 0, 0.3757], ["Al", "6c", 0, 0, 0.2489]], "relaxed_in": "r²SCAN", "starting_structure": "a calculated one from the Alexandria database"}, "values": {"plasma_frequency_eV": 5.7, "rms_fermi_velocity_1e5_m_per_s": 8.84, "resistivity_times_mean_free_path_1e-16_ohm_m2": 14.3, "lowest_plasma_frequency_eV": 4.55, "highest_plasma_frequency_eV": 6.2, "resistivity_times_mean_free_path_along_best_axis_1e-16_ohm_m2": 12.4, "resistivity_times_mean_free_path_along_worst_axis_1e-16_ohm_m2": 20.8}, "ground_state": {"method": "r²SCAN", "program": "dft", "energy_above_hull_meV_per_atom": 29, "magnetic_order": "antiferromagnetic"}, "notes_on_the_results": {"notes": ["The plasma frequency is 6.20 eV in the ab plane and 4.55 along c, with a root mean square of 5.70. On their own k-mesh, these sums have 0.26 states per eV and atom at the Fermi level.", "The resistivity times λ is 12.4 × 10⁻¹⁶ Ω m² in the ab plane and 20.8 along c, with a harmonic mean of 14.3."]}, "run_times": {"this_property": ["r²SCAN single point with band energies, 13 runs (16 atoms, 432 k-points, spin-polarised): from 27 s (bands at 42 k-points) to 90 s (bands at 320 k-points) on 16 vCPUs (AMD EPYC), summing to 12 min.", "BoltzTraP2, band interpolation and Boltzmann transport, 5 runs (16 atoms, 20 bands): from 13 s (104 irreducible k-points) to 29 s (1,456 irreducible k-points) on 4 vCPUs (AMD EPYC), summing to 98 s.", "Together these used 3.3 vCPU-hours."]}}